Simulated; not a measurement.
{"formula": "AlSiSe", "space_group": "R-3m", "property": "effective masses", "method": {"name": "r²SCAN+rVV10 without spin–orbit coupling or phonons, as the bare bands' conductivity masses, averaged over each edge's carriers at 300 K", "program": "The DFT code and BoltzTraP2 26.3.1", "known_error": "In our tests against HSE06 with spin–orbit coupling, r²SCAN's mean masses were 8% off for the electrons of 12 semiconductors and 13% off for the holes of nine, which were mostly too light."}, "notes": ["A carrier's mass is the harmonic mean over directions.", "The distance to the next band is the least at one k-point, among the states within 0.1 eV of the edge.", "Coordinates of k are in the reciprocal axes of the conventional cell.", "The remaining notes are on the crystal's structure and ground state.", "The gap in r²SCAN+rVV10 is typically 20 to 30% too narrow, by our tests."], "values": {"electron_mass_mₑ": 0.6, "electron_masses_by_direction_mₑ": {"in the ab plane": 0.57, "along c": 0.69}, "electron_density_of_states_mass_mₑ": 1.6, "effective_density_of_conduction_states_at_300_K_per_cm3": 5.3e+19, "conduction_bottom_at": "zone-boundary point k = (0, 0.5, 1)", "distance_to_the_next_conduction_band_eV": 0.33, "hole_mass_mₑ": 0.47, "hole_masses_by_direction_mₑ": {"in the ab plane": 2.1, "along c": 0.18}, "hole_density_of_states_mass_mₑ": 1.0, "effective_density_of_valence_states_at_300_K_per_cm3": 2.5e+19, "valence_top_at": "zone-boundary point k = (0, 0, 1.5)", "distance_to_the_next_valence_band_eV": 0.09}, "structure": {"cell": {"a": 3.802, "c": 33.659}, "sites": [["Al", "6c", 0, 0, 0.2508], ["Si", "6c", 0, 0, 0.1787], ["Se", "6c", 0, 0, 0.3831]], "relaxed_in": "r²SCAN+rVV10", "starting_structure": "a calculated one, made by putting other elements into a structure from the Materials Project or the Crystallography Open Database and relaxing it with the learned potential PET-OMat"}, "ground_state": {"method": "r²SCAN+rVV10", "program": "dft", "energy_above_hull_meV_per_atom": 0, "magnetic_order": "none"}, "run_times": {"this_property": ["r²SCAN+rVV10 single point with band energies (6 atoms, 100 k-points, bands at 49 k-points): 7 s on 4 vCPUs (Intel Xeon).", "r²SCAN+rVV10 single point with band energies, 5 runs (6 atoms, 100 k-points): from 5 s to 10 s (both of those: bands at 320 k-points) on 16 vCPUs (AMD EPYC), summing to 37 s.", "BoltzTraP2, band interpolation and Boltzmann transport (6 atoms, 5 bands, 733 irreducible k-points): 34 s on 4 vCPUs (AMD EPYC).", "Together these used 13 vCPU-minutes."]}}